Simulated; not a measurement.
{"material": "amorphous Ge₁₆Ag₁₂Te₇₂", "family": "selector and phase-change alloys", "design": {"base": "Te", "second": "Ag", "second_percent": 12, "third": "Ge", "third_percent": 16, "fourth": null, "fourth_percent": 0}, "nominal_atomic_percent": {"Ag": 12.0, "Ge": 16.0, "Te": 72.0}, "method": "One cell of this glass, which learned potentials quenched from the melt and DFT then relaxed. One cell's values scatter about the glass's. The melts were cooled under a load, which was chosen to bring six trial glasses near their measured densities. So fast a quench leaves more disorder than a real glass has, and the composition may really crystallise or unmix. VASP then calculated the cells in r²SCAN+rVV10 at one k-point, without spin. A cell counts as relaxed if no force is over 0.15 eV/Å. A learned potential proposes how the ions follow a strain or a field, and directions in which it slides are pinned. That can leave one cell's modulus a fifth too high. The moduli are Voigt's averages, an upper bound. Neighbours are counted within 0.4 Å of the sum of their covalent radii but not across four-membered rings, and their means are over the atoms. The mean bond length averages each kind of bond's median. The formation energy is from the elements' crystals and molecules, whose runs had their own cutoff and k-meshes, with no correction. The electrons' responses are plain r²SCAN's. The spectrum is of independent electrons on a finer mesh, with the empty bands raised by HSE06's shift. Tauc's line is fitted where α is 100,000 to 400,000 per cm. The index is at 1550 nm, from that spectrum alone. The index leaves out the defects' absorption, below the Tauc gap or under 0.25 eV in r²SCAN. A nearly gapless cell's index can be a fifth from the others'.", "check_against_measurements": {"summary": "Against measurements on chalcogenide films and glasses, this method's mean error, and its root-mean-square error in a change, were: density 3% low and 4% (32 cases, and 1 with no value); Young's modulus 14% low and 20% (32 cases); index 7% high and 11% (18 cases); dielectric constant κ 4% high and 24% (8 cases, and 2 with no value); Tauc gap 22% low and 29% (27 cases). Over amorphous materials of all sorts, they were 1% high and 2% for 50 bond lengths, and 1% high and 13% for 53 coordination numbers. Between like materials the Tauc gap did no better than predicting no change. There were too few cases to judge dielectric constant κ. No formation energy or thermal conductivity was compared.", "properties": {"density": {"bar": "met", "least_change_taken_as_resolved": "10%"}, "Young's modulus": {"bar": "missed, with an error in a change of 20%, against a bar of 13% and 44% for predicting no change", "least_change_taken_as_resolved": "22%"}, "refractive index": {"bar": "missed, with an error in a change of 11%, against a bar of 3.5% and 22% for predicting no change", "least_change_taken_as_resolved": "13%"}, "mean bond length": {"bar": "missed, with an error in a change of 2.7% among films, against a bar of 2% and 22% for predicting no change", "least_change_taken_as_resolved": "4%"}, "mean coordination number": {"bar": "missed, with an error in a change of 13% (15% among films), against a bar of 10% and 69% for predicting no change", "least_change_taken_as_resolved": "17%"}}, "failed": {"Tauc gap, between like materials": "an error in a change of 29%, against a bar of 9% and 24% for predicting no change"}}, "atoms_in_the_cell": {"Ag": 12, "Ge": 16, "Te": 72}, "density_g_per_cm3": 6.002, "mean_coordination": 3.18, "mean_bond_length_angstrom": 2.793, "formation_energy_ev_per_atom": 0.064, "refractive_index": 4.842, "hse06_gap_between_levels_at_gamma_ev": 0.367, "failures": ["It gave no response to a field. Its gap in r²SCAN is under 0.25 eV, which is too narrow for a finite field.", "It gave no elastic constants. The learned potential, which proposes the ions' moves, kept sliding into other minima."], "structure_from_the_learned_potential": {"cubic_cell_side_angstrom": 14.578, "positions_angstrom": {"Ag": [[5.6, 13.771, 2.14], [0.131, 7.047, 12.695], [11.708, 6.732, 13.465], [7.655, 1.539, 5.744], [5.253, 3.971, 0.413], [3.402, 11.843, 12.938], [6.093, 10.628, 7.229], [12.87, 2.239, 6.783], [0.8, 11.765, 5.509], [9.442, 4.539, 0.0], [10.668, 1.099, 8.322], [0.42, 1.856, 14.551]], "Ge": [[3.805, 14.111, 6.863], [12.502, 4.434, 10.186], [10.182, 13.27, 13.762], [11.844, 8.687, 9.411], [5.274, 3.76, 3.815], [11.751, 13.358, 5.511], [12.307, 10.916, 8.341], [11.26, 9.551, 5.234], [6.42, 14.384, 9.749], [11.314, 5.461, 3.921], [13.669, 12.771, 11.874], [11.448, 1.4, 2.275], [3.409, 4.814, 7.705], [0.109, 3.828, 3.283], [4.213, 0.367, 14.148], [2.602, 6.204, 2.652]], "Te": [[6.367, 10.77, 9.984], [13.03, 9.521, 13.645], [1.556, 2.941, 7.511], [4.332, 9.314, 12.381], [0.124, 12.195, 2.907], [8.669, 2.98, 8.091], [14.104, 14.08, 6.411], [1.478, 4.735, 11.326], [13.17, 4.589, 12.727], [5.186, 6.059, 2.234], [14.338, 8.202, 10.129], [2.857, 0.644, 4.764], [1.184, 9.703, 1.174], [8.249, 8.718, 4.529], [6.883, 8.241, 0.202], [12.969, 1.969, 9.616], [1.933, 13.618, 14.446], [12.111, 1.071, 14.15], [6.443, 6.764, 12.357], [2.621, 7.229, 6.962], [2.511, 7.774, 14.044], [2.113, 10.949, 9.143], [5.676, 8.027, 5.756], [4.085, 5.305, 10.236], [2.366, 4.408, 4.516], [14.407, 1.327, 2.653], [9.997, 5.236, 9.82], [11.173, 7.465, 7.119], [7.162, 4.24, 13.064], [3.479, 12.724, 3.476], [7.984, 0.63, 13.317], [2.155, 8.677, 3.58], [8.602, 9.947, 13.227], [8.497, 1.582, 1.441], [3.957, 1.884, 12.051], [3.342, 11.49, 6.582], [8.048, 3.504, 3.8], [4.336, 1.75, 1.776], [8.159, 13.853, 3.07], [9.213, 5.636, 5.523], [11.898, 12.134, 3.193], [10.925, 8.484, 0.882], [3.383, 8.26, 9.621], [10.608, 1.086, 5.417], [10.087, 11.965, 11.31], [8.791, 11.708, 0.953], [12.73, 12.299, 14.355], [9.085, 14.322, 10.227], [13.401, 13.187, 9.153], [6.952, 6.639, 7.98], [11.593, 4.094, 1.7], [10.198, 2.544, 12.74], [2.694, 0.668, 8.918], [2.555, 3.632, 13.807], [5.94, 13.009, 14.001], [10.207, 11.794, 7.021], [6.447, 14.026, 7.078], [3.962, 12.829, 10.286], [6.728, 2.465, 9.976], [4.865, 9.853, 3.353], [8.384, 6.433, 1.69], [5.61, 4.057, 6.561], [8.228, 9.109, 8.681], [13.779, 9.753, 6.489], [0.502, 5.515, 1.23], [13.322, 4.687, 5.39], [0.775, 10.746, 12.023], [10.206, 7.751, 11.306], [12.428, 7.75, 3.179], [7.197, 11.296, 4.611], [0.768, 0.239, 12.182], [14.347, 5.735, 8.771]]}}, "structure_relaxed_by_dft": {"cubic_cell_side_angstrom": 14.769, "positions_angstrom": {"Ag": [[5.538, 13.285, 2.509], [0.018, 6.877, 12.744], [12.441, 6.284, 14.465], [8.021, 1.247, 5.284], [5.047, 4.149, 0.69], [3.441, 11.757, 13.088], [5.496, 10.245, 7.861], [13.359, 2.188, 6.933], [0.97, 12.123, 4.848], [8.706, 4.375, 1.183], [10.512, 0.925, 8.82], [0.216, 2.189, 14.358]], "Ge": [[3.78, 14.347, 7.005], [12.577, 4.127, 10.321], [9.893, 13.747, 14.73], [12.369, 9.083, 9.102], [5.074, 3.955, 3.842], [11.844, 13.797, 5.516], [13.018, 11.283, 8.076], [11.462, 9.829, 5.185], [6.744, 0.116, 9.681], [11.473, 5.399, 3.832], [14.092, 12.746, 11.625], [11.739, 1.393, 2.224], [3.42, 4.866, 7.882], [0.064, 4.01, 3.119], [4.183, 0.31, 14.493], [2.624, 6.482, 2.759]], "Te": [[6.721, 11.025, 10.292], [13.351, 9.418, 13.705], [1.64, 2.893, 7.511], [4.955, 9.661, 12.044], [14.209, 12.466, 2.481], [8.881, 3.163, 8.572], [14.325, 14.518, 5.781], [1.532, 4.687, 11.429], [13.393, 4.286, 12.867], [5.219, 6.294, 2.425], [14.546, 7.975, 10.107], [2.716, 0.892, 5.011], [0.842, 9.691, 1.042], [8.044, 9.352, 4.583], [7.006, 8.54, 0.063], [13.032, 1.639, 9.681], [1.89, 13.648, 14.49], [12.219, 0.79, 14.334], [6.522, 6.652, 12.703], [2.631, 7.236, 7.02], [2.275, 7.893, 14.181], [2.061, 10.959, 9.073], [5.759, 8.181, 5.94], [4.162, 5.258, 10.379], [2.241, 4.634, 4.545], [14.69, 1.532, 2.318], [10.149, 5.161, 10.038], [11.371, 7.805, 7.055], [7.188, 4.203, 13.698], [2.911, 13.419, 3.255], [8.089, 0.553, 13.419], [2.27, 9.071, 3.503], [9.112, 10.259, 13.435], [8.672, 1.094, 1.553], [4.121, 1.773, 12.332], [3.282, 11.791, 6.532], [7.91, 3.625, 3.875], [4.666, 1.677, 1.86], [8.003, 13.661, 3.61], [9.325, 5.596, 5.348], [11.468, 12.809, 3.088], [11.191, 8.444, 0.832], [3.55, 8.525, 9.504], [10.707, 1.297, 5.887], [10.827, 12.417, 12.396], [8.491, 11.59, 1.068], [12.96, 12.211, 14.406], [9.049, 13.82, 10.208], [14.442, 13.325, 8.944], [6.934, 6.383, 7.934], [11.477, 4.148, 1.542], [10.289, 2.333, 12.972], [2.928, 0.834, 9.116], [2.689, 3.667, 13.89], [5.748, 13.001, 14.458], [10.695, 12.009, 7.127], [6.448, 14.593, 7.057], [4.7, 13.6, 10.652], [6.802, 2.619, 10.376], [4.92, 9.863, 3.469], [8.524, 7.148, 1.887], [5.652, 4.17, 6.656], [8.458, 9.064, 9.132], [14.146, 10.154, 5.988], [0.698, 5.785, 1.105], [13.431, 4.558, 5.33], [1.011, 10.722, 11.911], [10.573, 8.631, 10.955], [12.588, 7.748, 3.228], [7.358, 11.78, 5.841], [0.803, 0.123, 12.255], [14.319, 5.516, 8.851]]}}, "run_times": ["melt and quench on the learned potential PET-MAD-S 1.6 (with VASP's single points, to correct its pressure), 6 runs (100 atoms): 4,481 to 6,094 s each on 4 vCPUs (AMD EPYC).", "r²SCAN+rVV10 relaxation in VASP, 6 runs (100 atoms): 717 to 4,067 s each on 16 vCPUs (AMD EPYC, Intel Xeon).", "a step, with no result, 4 runs: 78 to 155 s each on 16 vCPUs (AMD EPYC, Intel Xeon).", "r²SCAN+rVV10 elastic constants in VASP, 5 runs (100 atoms): 783 to 2,029 s each on 16 vCPUs (AMD EPYC, Intel Xeon).", "HSE06 levels in VASP, 4 runs (100 atoms): 336 to 352 s each on 16 vCPUs (AMD EPYC).", "r²SCAN optical spectrum in VASP, 4 runs (100 atoms): 745 to 1,123 s each on 16 vCPUs (AMD EPYC).", "r²SCAN+rVV10 elastic constants in VASP, with no result: 200 s on 16 vCPUs (Intel Xeon)."]}